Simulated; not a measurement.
{"formula": "La5Sn3Br", "space_group": "P6_3/mcm", "property": "electron–phonon coupling and superconductivity", "method": {"name": "An attempt at harmonic phonons and their coupling to the electrons by linear response in r²SCAN, without spin–orbit coupling, and then at the isotropic Eliashberg equations, with an assumed μ* of 0.13, the conventional value (arXiv:cond-mat/9604124), which we take at the phonons' root mean square energy", "program": "dft", "known_error": "In our tests on 39 superconductors it gave 0.3 to 5.5 times the measured transition temperature, and typically 1.3 times, on 20 its λ was typically 1.5 times the value inferred from experiment, and a few metals that hardly superconduct, or don't, got transitions of up to 12 K."}, "notes": ["The DFT code relaxed the crystal again in r²SCAN, where its volume is the same. Linear response gave its harmonic phonons and their coupling to the electrons, on a mesh that stands for a supercell 14 Å wide. The electrons' smearing of 0.4 eV, with which the phonons were calculated, can hide a weak charge-density wave. For the sums over the Fermi surface, the phonons and their coupling were interpolated onto a much denser mesh.", "The remaining notes are on the crystal's structure and ground state.", "r²SCAN can give a metal moments that are too large, or that the real one lacks, and can choose the wrong order."], "caution": "Some of these results are doubtful; see the notes after them.", "structure": {"cell": {"a": 9.71, "c": 7.042}, "sites": [["La", "4d", "1/3", "2/3", 0], ["La", "6g", 0.2698, 0, 0.25], ["Sn", "6g", 0.6138, 0, 0.25], ["Br", "2b", 0, 0, 0]], "relaxed_in": "r²SCAN", "starting_structure": "a measured one from the Crystallography Open Database"}, "values": {"electron_phonon_coupling_lambda": null, "superconducting_temperature_K": null}, "ground_state": {"method": "r²SCAN", "program": "dft", "energy_above_hull_meV_per_atom": 0, "magnetic_order": "ferromagnetic"}, "notes_on_the_results": {"notes": ["No value is given. The ground state has moments, which a run in PBEsol didn't keep, and this calculation is of the crystal without them.", "The run for the linear response has 2.8 times as many states at the Fermi level as the ground state's, so its coupling could be that of another state. Relaxed again, its volume is the same. The run's numbers follow all the same. They may be far off.", "Coupling: λ = 0.68, with 1.14 states per eV per atom at r²SCAN's Fermi level. The density of states is averaged over much less than 0.1 eV, and a mean over that range differs from it. The phonons that couple have a logarithmic mean of 8.5 meV and a root mean square of 9.5 meV, so λ⟨ω²⟩ = 61 meV². That product goes inversely as the mass of the atoms that move, so it weighs light atoms most, and compares the strength of scattering only between crystals of like masses. The highest phonon is 20.6 meV.", "Phonons under 8.7 meV give half of λ. By wavevector, the 39% of the zone that couples most strongly gives half. The three lowest of the 54 branches give 15%. By the atoms that move, La gives 0.45, Sn gives 0.20 and Br gives 0.03.", "Transition: the isotropic Eliashberg equations give 2.3 K with an assumed repulsion of μ* = 0.13 at the phonons' root mean square energy, 3.1 K with 0.10 and 1.6 K with 0.16. McMillan's formula gives 2.4 K, and Allen and Dynes's 2.5 K.", "The anisotropic equations, which let the gap vary over the Fermi surface as it can in a clean crystal, and follow the density of states away from the Fermi level, give 2.5 K. At a quarter of that temperature, the middle 90% of the states at the Fermi level have gaps of 0.23 to 0.47 meV, a spread of 65% of their mean.", "The coupling makes the electrons 1 + λ = 1.68 times as heavy, and with that their heat capacity over the temperature is γ = 40.71 mJ/(mol K²) per formula unit. The bands alone give a plasma energy of E = 1.7 eV and a Fermi speed of v = 0.17 × 10⁶ m/s, in the mean over directions. Without defects, the London penetration depth is then ħc√(1 + λ)/E = 151 nm. Mitrović's fit gives a superconducting gap of Δ = 0.351 meV for the isotropic transition, and so a coherence length of ħv/(πΔ(1 + λ)) = 62.2 nm.", "With an eighth of the points on the mesh for the Fermi surface, λ comes out 1% higher, and the transition 0.1 K higher. The density of states on the mesh for the Fermi surface is 4% below the converged one, so λ is probably about as much too low. The figure that is given for the states at the Fermi level is the converged one, and not the mesh's. The phonons' own mesh wasn't refined.", "The Fermi level lies on a narrow peak, where the density of states is 33% above its mean over about 0.2 eV either way. The smeared phonons don't feel that peak, and scattering would wash it out, so λ may be too high. Spin fluctuations are left out, and if they are strong here they would lower the transition, or remove it."]}, "run_times": {"this_property": ["r²SCAN single point, 2 runs (18 atoms): 12 s (36 k-points) and 30 s (175 k-points) on 4 vCPUs.", "r²SCAN relaxation (18 atoms, 96 k-points, 5 steps): 18 s on 16 vCPUs (Intel Xeon).", "r²SCAN DFPT electron–phonon coupling with its ground state, Boltzmann resistivity and Eliashberg equations (18 atoms, 4×4×4 k-mesh, 2×2×2 q-mesh, 12×12×12 fine k- and q-mesh): 22 min on 60 vCPUs (AMD EPYC).", "Together these used 22 vCPU-hours."]}}